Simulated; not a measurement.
{"formula": "RaAc2PtO5", "space_group": "P4/mbm", "property": "spin–orbit splittings at the band edges", "method": {"name": "r²SCAN with spin–orbit coupling", "program": "dft", "known_error": "In our tests on 11 semiconductors with no atom heavier than tellurium, r²SCAN's split-off energies were typically 5% under the measured ones (in Carrier and Wei, arXiv:cond-mat/0403409), while its gaps are usually too narrow, and its spin splittings have had only one test against measurement (Sakano et al., arXiv:1205.3005)."}, "notes": ["The bands, and so the gap, were made self-consistent with spin–orbit coupling, with no atom moved.", "The crystal has an inversion, which with time reversal keeps every level twofold, so no band's spins are split.", "The remaining notes are on the crystal's structure and ground state.", "Nearly all the compounds of Ra from which the hull is built are copies of like elements' compounds, so a missing competing phase is likelier than usual.", "In our tests on compounds of Rh, Ir, Pd, Pt or Au with oxygen or a halogen, the gap in r²SCAN was typically 30 to 50% narrower than HSE06's, which may itself be too wide.", "With spin–orbit coupling a gap in r²SCAN is usually too narrow, so it needn't be nearer the real one than the gap without."], "structure": {"cell": {"a": 7.162, "c": 6.03}, "sites": [["Ra", "2a", 0, 0, 0], ["Pt", "2d", 0, 0.5, 0], ["Ac", "4h", 0.1752, 0.6752, 0.5], ["O", "2b", 0, 0, 0.5], ["O", "8k", 0.3617, 0.8617, 0.2434]], "relaxed_in": "r²SCAN", "starting_structure": "a guess, made by putting other elements into another crystal's structure, with its cell estimated from like compounds, by learned potentials and a fit to DFT's volumes"}, "values": {"r²SCAN_gap_without_the_coupling_eV": 2.77, "r²SCAN_gap_with_the_coupling_eV": 2.63, "valence_top_at": "Z", "conduction_bottom_at": "M", "valence_spin_splitting_meV": 0, "valence_spin_splitting_coefficient_α_eV_Å": 0, "conduction_spin_splitting_meV": 0, "conduction_spin_splitting_coefficient_α_eV_Å": 0}, "ground_state": {"method": "r²SCAN", "program": "dft", "energy_above_hull_meV_per_atom": 0, "magnetic_order": "none"}, "notes_on_the_results": {"notes": ["Without the coupling, neither edge is a threefold level that lies clear of the other bands, so no split-off energy is given."]}, "run_times": {"this_property": ["r²SCAN+SOC single point with band energies (18 atoms, 36 k-points, with a search for the band edges over many further k-points): 6.7 min on 16 vCPUs (Intel Xeon)."]}}